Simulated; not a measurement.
{"formula": "Cu2ZnMnS4", "space_group": "I-42m", "property": "lattice thermal conductivity", "of": {"temperature_K": 300}, "method": {"name": "the phonons' Boltzmann equation with three-phonon, four-phonon and isotope scattering but none by electrons or spins, and wave-like tunnelling between branches, on forces from r²SCAN", "program": "The DFT code, phono3py 4.13 and FourPhonon 1.3, with our own scripts for the force constants", "known_error": "In our test on six metals, against the lattice's part in published calculations that have the electrons' scattering, three came within 15% and three were about 2 to 4 times too high, and four carbides and nitrides that we checked for their high values were 4 to 9 times too high."}, "notes": ["The conductivity is a mean over directions, for the perfect lattice as it is at 0 K, whether or not that survives to this temperature.", "The force constants were fitted to the forces in 140 randomly displaced supercells, without the long-range forces of Born charges, which need a gap.", "The forces are those of the ferrimagnetic state that was calculated, at 0 K. Heat that the spins carry is left out, and so is their scattering of phonons. That scattering would lower the lattice's part, above all where the spins are disordered.", "In r²SCAN the crystal has no gap, or one of under 0.1 eV. Heat that electrons carry, which is most of a good metal's, is left out, and so is their scattering of phonons. In our test, InAs, InSb and black phosphorus, whose calculated gaps are under 0.1 eV, came within 13% of their measured conductivities. Cu, TiC and θ-TaN came within 15% of the lattice's part in published calculations that have that scattering, but W was 4 times as high. Al was about 2 to 3.5 times as high as published even without it. TiN, HfN, TaC and NbC, which were checked for their high values, were 4 to 9 times as high as published lattice parts.", "The strongest bonds set the cubic forces' share, which says little of a loosely held atom.", "The carriers' medians are weighted by the heat that each mode carries, and that of the free path needn't be the product of the other two. These medians follow whichever modes still carry the heat, so more scattering can raise them.", "Branches are counted from the lowest at each wavevector.", "The phonons' mesh has 1,210 wavevectors, and a listed mode's share of the heat is that of all its equivalent wavevectors together. The modes nearest Γ also stand for the longer waves that the mesh misses, so their shares, and those of the lowest frequencies, depend on the mesh. The four-phonon rates are sampled at random, so the lifetime and share of a mode that is scattered mostly that way can be far off.", "Tunnelling between branches is in the conductivity, and is left out of the shares of the heat and of the medians.", "The crystal is taken as perfectly ordered, and any mixing of its elements on one kind of site, as in a solid solution, would usually lower the conductivity, and greatly if their masses differ widely.", "The heat capacity and the diffusivity too are the vibrations' alone.", "The supercells' electrons are smeared by 0.2 eV, which weakens any anomaly that comes from the Fermi surface.", "Wavevectors q are in the reciprocal axes of the conventional cell.", "The remaining notes are on the crystal's structure and ground state.", "Without a U, r²SCAN can turn an insulating sulfide or selenide with moments into a metal, as r²SCAN did GaV₄S₈ in our tests, though most such metals had no gap in HSE06 either.", "r²SCAN can give a metal moments that are too large, or that the real one lacks, and can choose the wrong order."], "caution": "Some of these results are doubtful; see the notes after them.", "values": {"conductivity_W_per_m_K": 11, "conductivity_by_axis_W_per_m_K": {"a": 11, "b": 11, "c": 12}, "isotopically_pure_conductivity_W_per_m_K": 11, "conductivity_in_100_nm_grains_W_per_m_K": 4.9, "conductivity_by_axis_within_one_100_nm_grain_W_per_m_K": {"a": 4.9, "b": 4.9, "c": 4.8}, "frequency_below_which_heat_is_carried_in_100_nm_grains_cm-1": {"50%": 55, "90%": 124}, "percent_of_heat_by_the_lowest_three_branches_in_100_nm_grains": 77, "lattice_thermal_diffusivity_mm2_per_s": 5.5, "isochoric_heat_capacity_MJ_per_m3_K": 2.03, "heat_carriers": {"median_free_path_nm": 150, "median_speed_km_per_s": 2.5, "median_lifetime_ps": 58, "percent_of_heat_capacity_that_carries_half_the_heat": 0.74}, "frequency_below_which_heat_is_carried_cm-1": {"50%": 43, "90%": 79}, "percent_of_heat_by_frequency_cm-1": {"0 to 20": 8, "20 to 40": 30, "40 to 60": 39, "60 to 80": 13, "80 to 100": 3, "100 to 120": 1, "120 to 140": 3, "over 140": 3}, "percent_of_heat_by_branch": {"1": 28, "2": 34, "3": 27, "4": 1, "5": 1, "6": 1, "7 to 24": 7}, "modes_that_carry_the_most_heat": [{"branch": 3, "at": "q = (1/11, 0, 1/5)", "equivalent_wavevectors": 8, "frequency_cm-1": 43, "speed_km_per_s": 4.9, "lifetime_ps": 92, "percent_of_heat": 5.9}, {"branch": 3, "at": "q = (1/11, 0, 0)", "equivalent_wavevectors": 4, "frequency_cm-1": 27, "speed_km_per_s": 4.6, "lifetime_ps": 140, "percent_of_heat": 4.5}, {"branch": 3, "at": "q = (1/11, 1/11, 1/5)", "equivalent_wavevectors": 8, "frequency_cm-1": 53, "speed_km_per_s": 4.9, "lifetime_ps": 62, "percent_of_heat": 3.5}, {"branch": 3, "at": "q = (1/11, 1/11, 0)", "equivalent_wavevectors": 4, "frequency_cm-1": 41, "speed_km_per_s": 5.0, "lifetime_ps": 100, "percent_of_heat": 3.2}, {"branch": 2, "at": "q = (1/11, 0, 0)", "equivalent_wavevectors": 4, "frequency_cm-1": 16, "speed_km_per_s": 2.7, "lifetime_ps": 270, "percent_of_heat": 3.0}, {"branch": 2, "at": "q = (1/11, 0, 1/5)", "equivalent_wavevectors": 8, "frequency_cm-1": 23, "speed_km_per_s": 2.7, "lifetime_ps": 150, "percent_of_heat": 2.9}, {"branch": 3, "at": "q = (0, 0, 1/5)", "equivalent_wavevectors": 2, "frequency_cm-1": 30, "speed_km_per_s": 4.7, "lifetime_ps": 130, "percent_of_heat": 2.5}, {"branch": 1, "at": "q = (1/11, 0, 0)", "equivalent_wavevectors": 4, "frequency_cm-1": 15, "speed_km_per_s": 2.6, "lifetime_ps": 200, "percent_of_heat": 2.0}], "heat_capacity_weighted_anharmonic_linewidth_percent_of_frequency": 2.2, "cubic_forces_at_classical_thermal_displacements_percent_of_harmonic": 25, "four_phonon_percent_of_heat_carrying_phonons_scattering": 22, "tunnelling_percent_of_conductivity": 1}, "structure": {"cell": {"a": 5.303, "c": 10.574}, "sites": [["Cu", "4d", 0, 0.5, 0.25], ["Zn", "2a", 0, 0, 0], ["Mn", "2b", 0, 0, 0.5], ["S", "8i", 0.2482, 0.2482, 0.3712]], "relaxed_in": "r²SCAN", "starting_structure": "a calculated one from the Alexandria database"}, "ground_state": {"method": "r²SCAN", "program": "dft", "energy_above_hull_meV_per_atom": 33, "magnetic_order": "ferrimagnetic"}, "notes_on_the_results": {"notes": ["Its phonons live so long that scattering by electrons, which is left out, may well dominate. So the conductivity may be several times too high, and fall too fast with temperature.", "The conductivity would be 29% higher without four-phonon scattering, and 1% higher in the relaxation-time approximation.", "Our own correction for the longest sound waves, which phono3py's mesh samples poorly, gives 13% of the conductivity.", "The grains' walls are taken to scatter every phonon. The conductivity in grains includes 0.16 W/(m K) of tunnelling, which was calculated again with the walls' scattering added to the modes' widths. The values by axis within one grain include tunnelling.", "By the fitted force constants, the lowest optical mode at Γ is 88 cm⁻¹, moving the atoms mostly perpendicular to c, with 41% of its kinetic energy on Cu, 24% on Zn, 20% on S and 16% on Mn; and the lowest mode of the waves that double the cell, at q = (1/2, 0, 1/2), is 57 cm⁻¹, with 41% of its kinetic energy on Cu, 31% on Zn and 27% on S. A mode can be low because its atoms are heavy, so these shares needn't show which atom is held most loosely.", "A separate calculation of its harmonic spectrum, by frozen waves, found no imaginary mode at its own wavevectors.", "The remaining notes are on the crystal's structure and ground state.", "The Mn ions lie on a symmetry axis and, by a rough count from the net moment, may have their d level partly filled. Uniform strains that split it led to no clearly lower state, but no run started from a Jahn–Teller distortion that alternates from ion to ion. So r²SCAN could have missed a gap that needs such a distortion, or an order of the orbitals or charges."]}, "run_times": {"this_property": ["Drawing of randomly displaced supercells: 1 s on 4 vCPUs (AMD EPYC).", "r²SCAN single point, 144 runs (spin-polarised): from 15 s (24 atoms, 32 k-points) to 91 s (40 atoms, 72 k-points) on 16 vCPUs, summing to 78 min.", "phono3py and FourPhonon, phonon Boltzmann transport with three-phonon scattering and randomly sampled four-phonon processes, after a fit of force constants to given forces (8 atoms, 1,210 three-phonon q-points): 2.7 min on 16 vCPUs (AMD EPYC).", "Together these used 22 vCPU-hours."]}}